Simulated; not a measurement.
{"series": "insertion in a surface bond, as the reaction changes (crystal: Si; face: (001)-2×1; cover of the other sites: H; a guest atom: with one C atom just under the site; at a surface Si atom)", "what_changes": "the reaction", "about": "These values are gathered from the members' own records, and the series may have further members that aren't given here. A pair of members is compared in the methods that have both. The methods disagree on it if two put it in opposite orders, each by more than any stated margin, and it's otherwise too close to tell if one is within that margin. Signs are counted likewise. A percentage is null where the mean size is within the margin. Agreement between methods doesn't show that they're right.", "quantities": [{"quantity": "the largest rise on the whole way from the reactants to the products, any desorption included, in eV", "methods_and_checks": [{"for": ["SiCl₂(g) + H* → SiHCl₂*"], "about": "Plane-wave PAW DFT on slabs in the DFT code, with no zero-point terms. A learned potential proposed the structures, r²SCAN+rVV10 converged them, and any other method is a single point on those. This sort of step hasn't been checked against measurements. Where 17 of our saddles' energies from the gas were set against experiments, mostly for small molecules on silicon and metals, r²SCAN+rVV10 was off by 0.38 eV on average (70% of their mean size), and too low in 16. On the same structures the error was 0.30 eV (55%) in rev-vdW-DF2, 0.28 eV (51%) in RPBE. RPBE has no dispersion term, so can put a state that dispersion binds, as it does a large adsorbed molecule, far too high. The methods' agreement is therefore also counted without it."}, {"for": ["SiH₂(g) + H* → SiH₃*"], "about": "Plane-wave PAW DFT on slabs in the DFT code, with no zero-point terms. A learned potential proposed the structures, r²SCAN+rVV10 converged them, and any other method is a single point on those. This sort of step hasn't been checked against measurements. Where 17 of our saddles' energies from the gas were set against experiments, mostly for small molecules on silicon and metals, r²SCAN+rVV10 was off by 0.38 eV on average (70% of their mean size), and too low in 16. On the same structures the error was 0.30 eV (55%) in rev-vdW-DF2, 0.28 eV (51%) in RPBE. RPBE has no dispersion term, so can put a state that dispersion binds, as it does a large adsorbed molecule, far too high. The methods' agreement is therefore also counted without it. A value “on a cluster” is a hybrid's on the slab, corrected to the named method on a cluster that is cut from it, and so isn't independent of that hybrid's."}], "members": [{"member": "SiCl₂(g) + H* → SiHCl₂*", "r²SCAN+rVV10": 0.4, "HSE06-D3(BJ)": 0.56, "rev-vdW-DF2": 0.5, "RPBE": 0.81, "ωB97M-V": 0.58}, {"member": "SiH₂(g) + H* → SiH₃*", "note": "No saddle was found. Its own record lists a doubt.", "r²SCAN+rVV10": 0.0}]}, {"quantity": "the reaction energy, in eV", "methods_and_checks": [{"for": ["SiCl₂(g) + H* → SiHCl₂*"], "about": "Plane-wave PAW DFT on slabs in the DFT code, with no zero-point terms. A learned potential proposed the structures, r²SCAN+rVV10 converged them, and any other method is a single point on those. This sort of step hasn't been checked against measurements. Where 17 of our saddles' energies from the gas were set against experiments, mostly for small molecules on silicon and metals, r²SCAN+rVV10 was off by 0.38 eV on average (70% of their mean size), and too low in 16. On the same structures the error was 0.30 eV (55%) in rev-vdW-DF2, 0.28 eV (51%) in RPBE. RPBE has no dispersion term, so can put a state that dispersion binds, as it does a large adsorbed molecule, far too high. The methods' agreement is therefore also counted without it."}, {"for": ["SiH₂(g) + H* → SiH₃*"], "about": "Plane-wave PAW DFT on slabs in the DFT code, with no zero-point terms. A learned potential proposed the structures, r²SCAN+rVV10 converged them, and any other method is a single point on those. This sort of step hasn't been checked against measurements. Where 17 of our saddles' energies from the gas were set against experiments, mostly for small molecules on silicon and metals, r²SCAN+rVV10 was off by 0.38 eV on average (70% of their mean size), and too low in 16. On the same structures the error was 0.30 eV (55%) in rev-vdW-DF2, 0.28 eV (51%) in RPBE. RPBE has no dispersion term, so can put a state that dispersion binds, as it does a large adsorbed molecule, far too high. The methods' agreement is therefore also counted without it. A value “on a cluster” is a hybrid's on the slab, corrected to the named method on a cluster that is cut from it, and so isn't independent of that hybrid's."}], "members": [{"member": "SiCl₂(g) + H* → SiHCl₂*", "r²SCAN+rVV10": -1.94, "HSE06-D3(BJ)": -2.08, "rev-vdW-DF2": -1.64, "RPBE": -1.01, "ωB97M-V": -1.73}, {"member": "SiH₂(g) + H* → SiH₃*", "note": "Its own record lists a doubt.", "r²SCAN+rVV10": -2.93, "CCSD(T) on a cluster": -2.7, "HSE06-D3(BJ)": -2.99, "rev-vdW-DF2": -2.7, "RPBE": -2.33, "ωB97M-V": -2.64}], "agreement": {"margin": 0.03, "all methods but RPBE and CCSD(T) on a cluster": {"on_each_member's_sign": {"agree": 2, "disagree": 0}, "on_each_pair's_order": {"agree": 1, "disagree": 0}}, "all methods": {"on_each_member's_sign": {"agree": 2, "disagree": 0}, "on_each_pair's_order": {"agree": 1, "disagree": 0}}, "HSE06-D3(BJ) against r²SCAN+rVV10": {"on_each_member's_sign": {"agree": 2, "disagree": 0}, "on_each_pair's_order": {"agree": 1, "disagree": 0}, "mean_difference": -0.1, "mean_absolute_difference_as_percent_of_the_mean_size": 4.1, "mean_absolute_difference_in_changes_between_members_as_percent_of_their_mean_size": 8.1}, "rev-vdW-DF2 against r²SCAN+rVV10": {"on_each_member's_sign": {"agree": 2, "disagree": 0}, "on_each_pair's_order": {"agree": 1, "disagree": 0}, "mean_difference": 0.265, "mean_absolute_difference_as_percent_of_the_mean_size": 10.9, "mean_absolute_difference_in_changes_between_members_as_percent_of_their_mean_size": 7.1}, "ωB97M-V against r²SCAN+rVV10": {"on_each_member's_sign": {"agree": 2, "disagree": 0}, "on_each_pair's_order": {"agree": 1, "disagree": 0}, "mean_difference": 0.25, "mean_absolute_difference_as_percent_of_the_mean_size": 10.3, "mean_absolute_difference_in_changes_between_members_as_percent_of_their_mean_size": 8.1}, "RPBE against r²SCAN+rVV10": {"on_each_member's_sign": {"agree": 2, "disagree": 0}, "on_each_pair's_order": {"agree": 1, "disagree": 0}, "mean_difference": 0.765, "mean_absolute_difference_as_percent_of_the_mean_size": 31.4, "mean_absolute_difference_in_changes_between_members_as_percent_of_their_mean_size": 33.3}}}]}